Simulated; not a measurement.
{"formula": "CsPb2Br5", "space_group": "I4/mcm", "property": "relaxed structure and ground state", "method": {"name": "revPBE", "program": "dft", "in_general": "The crystal is relaxed with density functional theory in a plane-wave PAW code, using revPBE, a GGA functional, with spin. DFT starts from a learned potential's guess (PET-MAD or PET-OMat) where that lies near the starting structure, and from the starting structure too where the guess goes far. A few collinear magnetic orders are tried wherever a moment survives, and the relaxation keeps the starting symmetry unless such an order lowers it. All this is at 0 K, for perfectly ordered crystals, without zero-point energy, spin–orbit coupling, a Hubbard U or long-range dispersion forces.", "caveats": ["Spin–orbit coupling, which is left out, may narrow this gap. In our tests on 186 insulators with lead, pooled over methods from PBE and r²SCAN to hybrids and G₀W₀, it took 0.3 eV off the gap in the median, and up to 1.4."]}, "values": {"volume_Å3_per_atom": 41.38, "density_g_per_cm3": 4.75, "formation_energy_eV_per_atom": -1.16, "band_gap_eV": 3.12, "least_direct_gap_eV": 3.13, "magnetic_order": "none"}, "structure": {"cell": {"a": 8.839, "c": 16.951}, "sites": [["Cs", "4a", 0, 0, 0.25], ["Pb", "8h", 0.1793, 0.6793, 0], ["Br", "4c", 0, 0, 0], ["Br", "16l", 0.1561, 0.6561, 0.3803]], "relaxed_in": "revPBE", "starting_structure": "a calculated one from the Materials Project", "before_relaxation": {"space_group": "I4/mcm", "cell": {"a": 8.537, "c": 15.586}, "sites": [["Cs", "4a", 0, 0, 0.25], ["Pb", "8h", 0.1674, 0.6674, 0], ["Br", "4c", 0, 0, 0], ["Br", "16l", 0.1538, 0.6538, 0.3736]]}}, "notes_on_the_results": {"notes": ["Relaxed CsPb₂Br₅: space group I4/mcm, 16 atoms in the primitive cell, 41.38 Å³ per atom, 4.75 g/cm³", "Neighbours: Cs has 10 Br (8 at 4.00 and 2 at 4.24 Å). Pb has 4 Br (2 at 2.89 and 2 at 3.25 Å, the nearest two 89° apart) [PbBr₄, all to one side, with angles of 79, 89 and 148°; 4 more Br at 3.60 Å]. Br1 has 4 Pb at 3.25 Å and 2 Cs at 4.24 Å. Br2 has 1 Pb at 2.89 Å and 2 Cs at 4.00 Å.", "Formation energy: −1.160 eV per atom, from bcc Cs (space group Im-3m), fcc Pb (space group Fm-3m) and solid Br₂ (space group Cmce).", "Magnetism: no moments survive from a start with parallel spins.", "Band gap (revPBE): 3.12 eV, indirect, from a point near k = (0.5, 0, 0.06) to the zone-boundary point k = (0, 0, 1). The least direct gap is 3.13 eV, at the zone-boundary point k = (0, 0, 1). Spin–orbit coupling, which is left out, may narrow this gap. In our tests on 186 insulators with lead, pooled over methods from PBE and r²SCAN to hybrids and G₀W₀, it took 0.3 eV off the gap in the median, and up to 1.4. Here k is in the reciprocal axes of the conventional cell."]}, "run_times": {"this_calculation": ["The learned potential PET-MAD, first guess at the structure, which DFT may not use (16 atoms): 8 s on 4 vCPUs (AMD EPYC).", "revPBE single point (16 atoms, 16 k-points, spin-polarised): 9 s on 4 vCPUs (AMD EPYC).", "revPBE relaxation, 2 runs (16 atoms, 16 k-points): 7 s (2 steps) and 16 s (8 steps) on 4 vCPUs (AMD EPYC).", "revPBE relaxation (16 atoms, 75 k-points, 2 steps): 13 s on 16 vCPUs (Intel Xeon).", "revPBE single point with band energies, 3 runs (16 atoms, 16 k-points): from 9 s (bands at 15 k-points) to 13 s (bands at 32 k-points) on 4 vCPUs (AMD EPYC), summing to 31 s.", "revPBE single point with band energies (16 atoms, 16 k-points, bands at 45 k-points): 14 s on 16 vCPUs (AMD EPYC).", "Together these used 12 vCPU-minutes."]}}